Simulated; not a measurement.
{"formula": "CsAtO3", "space_group": "R3m", "property": "refractive index and optical absorption", "method": {"name": "r²SCAN with spin–orbit coupling, by independent particles, with the shift that would give HSE06's gap without the coupling, and without excitons, local fields or phonons", "program": "dft", "known_error": "In our tests it missed 15 measured gaps of compounds of Tl, Pb or Bi by 0.4 eV on average, mostly too low, and eight refractive indices were 4% too high."}, "notes": ["Each transition is smeared by 0.1 eV, which limits how well an onset is placed.", "The remaining notes are on the crystal's structure and ground state.", "Nearly all the compounds of At from which the hull is built are copies of like elements' compounds, so a missing competing phase is likelier than usual.", "Spin–orbit coupling, left out unless a result names it, is strong in At. In our r²SCAN tests it raised four astatides' formation energies by 0.2 eV per At atom, lowered KAtF₄'s by as much, and narrowed the astatides' gaps by up to 0.9 eV.", "The gap in r²SCAN is typically 20 to 30% too narrow, by our tests.", "With spin–orbit coupling a gap in r²SCAN is usually too narrow, so it needn't be nearer the real one than the gap without."], "structure": {"cell": {"a": 6.51, "c": 7.967}, "sites": [["Cs", "3a", 0, 0, 0], ["At", "3a", 0, 0, 0.4853], ["O", "9b", 0.1488, 0.8512, 0.3625]], "relaxed_in": "r²SCAN", "starting_structure": "a guess, made by putting other elements into another crystal's structure, with its cell estimated from like compounds, by learned potentials and a fit to DFT's volumes"}, "values": {"refractive_index_at_long_wavelengths": 2.14, "electronic_permittivity": 4.58, "refractive_index_at_589_nm": 2.31, "refractive_index_at_589_nm_by_polarisation": {"across c": 2.42, "along c": 2.07}, "birefringence_at_long_wavelengths": 0.235, "birefringence_at_589_nm": 0.348, "abbe_number": null, "onset_of_direct_absorption_at_1_per_μm_eV": 2.34, "onset_above_band_gap_eV": 0.0, "onset_of_direct_absorption_at_10_per_μm_eV": 3.28, "direct_absorption_at_589_nm_per_μm": 0, "efficiency_of_an_ideal_solar_cell_0.5_μm_thick_by_direct_absorption_percent": 15.1}, "ground_state": {"method": "r²SCAN", "program": "dft", "energy_above_hull_meV_per_atom": 0, "magnetic_order": "none"}, "notes_on_the_results": {"notes": ["Every transition is moved up by 0.59 eV, which without the coupling would make the least direct gap 3.22 eV, as in HSE06. The coupling narrows r²SCAN's least direct gap by 0.88 eV, to 1.75 eV, which the shift makes 2.34 eV. It narrows r²SCAN's band gap by 0.88 eV, and the same change turns the 3.22 eV in HSE06 into 2.34 eV.", "Some polarisation reaches 1 per μm at 2.34 eV, and at 2.61 eV all of them do, a spread of 0.27 eV. By axis, it is first reached at 2.34 eV across c and 2.61 eV along c.", "Up to 9 eV, the mean ε₂, smoothed by 0.1 eV, has a peak of 4.4 at 5.3 eV.", "The mean index rises by 0.1326 from 656 to 486 nm, for an Abbe number of 9.9, which doesn't count, since the crystal absorbs at or near those wavelengths.", "Sunlight (AM1.5G) offers 8.3 mA/cm² above the band gap of 2.34 eV, of which a film 500 nm thick on a mirror, with no reflection at its front, absorbs 8.1. With only the radiative loss of a perfect absorber with that gap, a film's efficiency would be 15.1%.", "Without the coupling, by the same functional and shift, absorption would reach 1 per μm at 3.22 eV, which is at its band gap of 3.22 eV; the spread between polarisations would be 0.19 eV; the index at 589 nm would be 2.19; the Abbe number would be 14.3; a film's efficiency would be 2.6%."]}, "run_times": {"this_property": ["r²SCAN single point (5 atoms, 108 k-points): 5 s on 4 vCPUs (Intel Xeon).", "HSE06 single point with band energies (5 atoms, 108 k-points, bands at 1 k-point): 22 s on 16 vCPUs (Intel Xeon).", "r²SCAN+SOC single point with band energies (5 atoms, 108 k-points, with a search for the band edges over many further k-points): 40 s on 16 vCPUs (Intel Xeon).", "r²SCAN+SOC single point with independent-particle optics (5 atoms, 256 k-points, 32,000-point k-mesh for the optics, 40 empty bands): 19 min on 32 vCPUs (Intel Xeon).", "r²SCAN single point with independent-particle optics (5 atoms, 256 k-points, 32,000-point k-mesh for the optics, 20 empty bands): 5.3 min on 16 vCPUs (Intel Xeon).", "r²SCAN single point with independent-particle optics (5 atoms, 196 k-points, 20 empty bands, k·p interpolation between the k-points): 2.4 min on 4 vCPUs (Intel Xeon).", "Together these used 12 vCPU-hours."]}}